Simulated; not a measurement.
{"formula": "Ca2Ir3AgGe4", "space_group": "P-4m2", "property": "orbital make-up of the electronic states", "method": {"name": "r²SCAN, with Löwdin's projections of the states", "program": "our DFT code", "known_error": "In our tests on 61 crystals, our DFT code and VASP agreed within 0.05 eV on a centre and 1 point on a share nine times in ten, but another choice of orbitals often changes a share by 10 to 60% of itself, and typically moves a centre by 0.1 eV, or by 0.3 for an early metal's d and 0.7 for a metal's p."}, "notes": ["Our DFT code projects the states on free atoms' orbitals, made orthogonal by Löwdin's method, and our own script averages over energy, so counts and shares are approximate.", "A shell's centre is the mean energy of the middle 80% of its filled states, over all its element's atoms, and its marks are the means around their 10% and 90% points. Its count includes its share of the bonds, so a formally empty shell has one too.", "Energies are from the Fermi level, and states are counted down to −12 eV, or −17 for Ge 4s and Ge 4p. A shell may have gaps between its marks, so its centre is a mean and needn't be a level. Weight in a distant band can pull a mark far out, and the centre too.", "Densities of states are of both spins, and are converged to about 5%, except beside narrow peaks and in dips. Those at the Fermi level are averaged over about 0.1 eV, so beside a steep edge they take in its tail.", "The rest of the states lies in shells that aren't named, such as most elements' outer s, or in no orbital, as between the atoms. Most metals' empty p shells aren't projected on, so their neighbours' counts and shares take in part of that weight.", "The empty d shell of Ca is projected on for the shares, and not for the counts.", "The d shell of Ca is wide enough to take in part of the neighbours' states, so its weight at the Fermi level can be too high.", "These states are calculated without spin–orbit coupling, which would split Ir 5d."], "structure": {"cell": {"a": 4.269, "c": 10.184}, "sites": [["Ca", "2g", 0, 0.5, 0.2578], ["Ir", "1a", 0, 0, 0], ["Ir", "2g", 0, 0.5, 0.6249], ["Ag", "1b", 0.5, 0.5, 0], ["Ge", "1c", 0.5, 0.5, 0.5], ["Ge", "1d", 0, 0, 0.5], ["Ge", "2g", 0, 0.5, 0.8626]], "relaxed_in": "r²SCAN", "starting_structure": "a calculated one from the Alexandria database"}, "values": {"filled_shells": {"Ir 5d": {"electrons_per_atom": 8.2, "centre_eV": -2.93, "lower_mark_eV": -5.3, "upper_mark_eV": -1.1}, "Ag 4d": {"electrons_per_atom": 9.7, "centre_eV": -5.79, "lower_mark_eV": -6.5, "upper_mark_eV": -4.0}, "Ge 4s": {"electrons_per_atom": 1.5, "centre_eV": -9.34, "lower_mark_eV": -11.1, "upper_mark_eV": -3.7}, "Ge 4p": {"electrons_per_atom": 3.0, "centre_eV": -3.82, "lower_mark_eV": -6.7, "upper_mark_eV": -0.7}}, "states_at_the_fermi_level_per_eV_per_atom": 0.54, "mean_states_per_eV_per_atom_in_ranges_from_the_fermi_level": {"−1.5 to 0 eV": 0.47, "−0.3 to 0 eV": 0.58, "0 to 0.3 eV": 0.54, "0 to 1.5 eV": 0.43}, "shares_at_the_fermi_level_percent": {"Ir 5d": 36, "Ge 4p": 34, "Ca 3d": 16, "Ge 4s": 3, "Ag 4d": 2, "the rest": 9}, "states_at_the_fermi_level_per_eV_per_atom_of_its_element": {"Ca 3d": 0.44, "Ir 5d": 0.65, "Ag 4d": 0.11, "Ge 4s": 0.047, "Ge 4p": 0.46}}, "ground_state": {"method": "r²SCAN", "program": "our DFT code", "energy_above_hull_meV_per_atom": 100, "magnetic_order": "none"}, "notes_on_the_results": {"notes": ["Within 1.5 eV of the Fermi level the density of states, per eV and atom and averaged over about 0.1 eV, is highest (0.60) at −0.20 eV. Within 1.5 eV of the Fermi level it is lowest (0.30) at the upper end of that range."]}, "run_times": {"this_property": ["Our DFT code, r²SCAN single point with density of states, 2 runs (10 atoms, 256 k-points, 1,575-point k-mesh for the density of states): 20 to 46 s each on 16 vCPUs.", "Of these, the runs added for the analysis of the shells (methods run: r²SCAN) used 5.3 vCPU-minutes.", "Of these, the runs added for the analysis of the Fermi level (methods run: r²SCAN) used 12 vCPU-minutes.", "A calculation may also rest on runs that weren't added for it."]}}